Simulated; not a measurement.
{"formula": "KRhH2Cl8", "space_group": "P-1", "property": "band gap", "method": {"name": "HSE06, without phonons or spin–orbit coupling", "program": "dft", "known_error": "In our one test on a magnet of a 4d or 5d metal HSE06's gap was about 2 eV wider than the measured one, and in 44 magnetic insulators of 3d metals it missed by 0.7 eV on average."}, "notes": ["Whether the gap is direct is judged in the zone of the magnetic cell, which is twice as large as the crystal's primitive cell and folds its bands.", "An atomic sphere holds only a third to three quarters of a 4d or 5d ion's spin.", "The remaining notes are on the crystal's structure and ground state.", "r²SCAN+rVV10 can choose the wrong magnetic order, or give one to a crystal that really has none."], "caution": "The crystal's structure or ground state is in some doubt; see the notes after the results.", "values": {"band_gap_eV": 0.75, "gap_type": "indirect, but nearly direct", "least_direct_gap_eV": 0.76, "sizes_of_the_largest_moments_within_atomic_spheres_μB": {"Rh": 0.96, "Cl": 0.13}}, "structure": {"cell": {"a": 5.84, "b": 7.756, "c": 6.092, "alpha": 73.61, "beta": 81.93, "gamma": 80.58}, "sites": [["K", "1a", 0, 0, 0], ["Rh", "1g", 0, 0.5, 0.5], ["H", "2i", 0.3791, 0.2841, 0.1709], ["Cl", "2i", -0.1012, 0.2319, 0.472], ["Cl", "2i", 0.2011, 0.551, 0.1346], ["Cl", "2i", 0.3292, 0.3462, 0.6596], ["Cl", "2i", 0.4495, 0.1095, 0.2135]], "relaxed_in": "r²SCAN+rVV10", "starting_structure": "a calculated one from the Alexandria database"}, "ground_state": {"method": "r²SCAN+rVV10", "program": "dft", "energy_above_hull_meV_per_atom": 75, "band_gap_eV": 0.17, "magnetic_order": "antiferromagnetic"}, "notes_on_the_results": {"notes": ["The remaining notes are on the crystal's structure and ground state.", "The crystal's relaxation moved far from the starting structure.", "The crystal's strongest bonds, judged by their lengths, formed layers before its relaxation, and now form a three-dimensional network.", "The ground state leaves out spin–orbit coupling, which is strong on Rh, and can change or remove the moments, and with them the order and any gap."]}, "run_times": {"this_property": ["HSE06 single point with band energies, 3 runs (24 atoms, 18 k-points, bands at 7 k-points, spin-polarised): 54 to 55 s each on 32 vCPUs (Intel Xeon), summing to 2.7 min.", "PBEsol+U single point, 6 runs (24 atoms, 8 k-points, spin-polarised): 14 to 20 s each on 4 vCPUs (Intel Xeon), summing to 1.8 min.", "PBEsol+U search for the lowest filling of the orbitals (24 atoms, 8 k-points, spin-polarised, light settings): 42 s on 4 vCPUs (Intel Xeon).", "Together these used 97 vCPU-minutes."]}}